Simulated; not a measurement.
{"formula": "Ba4Tc3O10", "space_group": "I4/mmm", "property": "electric field gradients and quadrupole couplings", "method": {"name": "r²SCAN", "program": "dft", "known_error": "In our tests on 74 crystals, none a known magnet or with a U, 83 quadrupole couplings lay typically 10% from the measured ones, but small ones can be far off, and in four salts with nearly degenerate d orbitals Fe's Mössbauer splittings were mostly 1.6 to 3 times too large."}, "notes": ["The gradients are for atoms at rest. Vzz is the tensor's principal value of largest size. A coupling is the size of eQVzz/h, for the isotope's tabulated quadrupole moment Q (Stone, IAEA, INDC(NDS)-0833, 2021). A site's number counts its element's sites in the structure's order.", "The gradients are those of the magnetic state, whose order, uneven filling of the orbitals or slight distortion can give a site a gradient or an asymmetry that the structure's symmetry forbids. Where it makes a site's atoms differ, the largest is given. An NQR line leaves out the hyperfine field of that order, which would split it.", "The remaining notes are on the crystal's structure and ground state.", "r²SCAN can choose the wrong magnetic order, or give one to a crystal that really has none."], "caution": "The crystal's structure or ground state is in some doubt; see the notes after the results.", "values": {"sites": {"Ba1": {"Vzz_1e21_V_per_m2": -1.8, "asymmetry": 0.02, "isotope": "137Ba", "quadrupole_coupling_size_MHz": 10.2, "highest_NQR_line_MHz": 5.12}, "Ba2": {"Vzz_1e21_V_per_m2": 1.22, "asymmetry": 0.0, "isotope": "137Ba", "quadrupole_coupling_size_MHz": 6.95, "highest_NQR_line_MHz": 3.48}, "Tc1": {"Vzz_1e21_V_per_m2": -1.15, "asymmetry": 0.0, "isotope": "99Tc", "quadrupole_coupling_size_MHz": 3.59, "highest_NQR_line_MHz": 0.599}, "Tc2": {"Vzz_1e21_V_per_m2": -2.6, "asymmetry": 0.01, "isotope": "99Tc", "quadrupole_coupling_size_MHz": 8.12, "highest_NQR_line_MHz": 1.35}, "O1": {"Vzz_1e21_V_per_m2": 8.47, "asymmetry": 0.02, "Vzz_axis": "at right angles to c (towards a neighbouring Tc)", "isotope": "17O", "quadrupole_coupling_size_MHz": 5.24, "highest_NQR_line_MHz": 1.57}, "O2": {"Vzz_1e21_V_per_m2": 7.97, "asymmetry": 0.0, "Vzz_axis": "along c (towards a neighbouring Tc)", "isotope": "17O", "quadrupole_coupling_size_MHz": 4.93, "highest_NQR_line_MHz": 1.48}, "O3": {"Vzz_1e21_V_per_m2": 5.61, "asymmetry": 0.0, "Vzz_axis": "along c (towards a neighbouring Tc)", "isotope": "17O", "quadrupole_coupling_size_MHz": 3.47, "highest_NQR_line_MHz": 1.04}, "O4": {"Vzz_1e21_V_per_m2": 8.15, "asymmetry": 0.01, "Vzz_axis": "at right angles to c (towards a neighbouring Tc)", "isotope": "17O", "quadrupole_coupling_size_MHz": 5.05, "highest_NQR_line_MHz": 1.51}}}, "structure": {"cell": {"a": 4.032, "c": 29.551}, "sites": [["Ba", "4e", 0, 0, 0.2977], ["Ba", "4e", 0, 0, 0.4321], ["Tc", "2a", 0, 0, 0], ["Tc", "4e", 0, 0, 0.1378], ["O", "4c", 0, 0.5, 0], ["O", "4e", 0, 0, 0.0683], ["O", "4e", 0, 0, 0.2059], ["O", "8g", 0, 0.5, 0.1378]], "relaxed_in": "r²SCAN", "starting_structure": "a calculated one from the Alexandria database"}, "ground_state": {"method": "r²SCAN", "program": "dft", "energy_above_hull_meV_per_atom": 0, "magnetic_order": "antiferromagnetic"}, "notes_on_the_results": {"notes": ["By Löwdin's projections, O1's p orbital along the axis of Vzz holds 1.52 electrons, and the two across it 1.72 each on average; O2's p orbital along the axis of Vzz holds 1.53 electrons, and the two across it 1.72 each on average; O4's p orbital along the axis of Vzz holds 1.52 electrons, and the two across it 1.72 each on average. These counts move charge from anions to cations, so they compare only between sites with like neighbours, and to about 0.03 electron. In our tests such counts followed large changes of a gradient, but not always those of about 10%.", "The remaining notes are on the crystal's structure and ground state.", "Without a U, the gap in r²SCAN of a compound with moments on an open d shell can be several times too narrow."]}, "run_times": {"this_property": ["r²SCAN single point with electric field gradients (34 atoms, 80 k-points, spin-polarised): 55 s on 16 vCPUs (Intel Xeon).", "r²SCAN single point (34 atoms, 80 k-points, spin-polarised): 1.8 min on 16 vCPUs (Intel Xeon).", "Together these used 43 vCPU-minutes."]}}